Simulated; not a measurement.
{"formula": "MnTa4Se8", "space_group": "F-43m", "property": "band gap", "method": {"name": "HSE06, without phonons or spin–orbit coupling, but for the values that name the coupling", "program": "dft", "known_error": "In our tests on 44 magnetic insulators of 3d metals, HSE06 missed the measured gap, mostly an edge of absorption, by 0.7 eV on average, and was usually too wide."}, "notes": ["Whether the gap is direct is judged in the zone of the magnetic cell, which is twice as large as the crystal's primitive cell and folds its bands.", "HSE06 can hold up moments and open a false gap in a compound that is really a metal, as many with one d electron or a mixed valence are.", "That is with the moments along c, and is only an estimate, since a magnet's band edges may be other states in the two methods.", "The remaining notes are on the crystal's structure and ground state.", "r²SCAN can choose the wrong magnetic order, or give one to a crystal that really has none."], "caution": "The crystal's structure or ground state is in some doubt; see the notes after the results.", "structure": {"cell": {"a": 10.492}, "sites": [["Mn", "4a", 0, 0, 0], ["Ta", "16e", 0.3961, 0.3961, 0.3961], ["Se", "16e", 0.1368, 0.1368, 0.1368], ["Se", "16e", 0.634, 0.634, 0.634]], "relaxed_in": "r²SCAN", "starting_structure": "a calculated one from the Alexandria database"}, "values": {"band_gap_eV": 0.79, "gap_type": "direct", "least_direct_gap_eV": 0.79, "band_gap_with_spin_orbit_eV": 0.78}, "ground_state": {"method": "r²SCAN", "program": "dft", "energy_above_hull_meV_per_atom": 55, "band_gap_eV": 0.46, "band_gap_with_spin_orbit_eV": 0.45, "magnetic_order": "antiferromagnetic", "kind_of_order_is_decided_in_this_method": false}, "notes_on_the_results": {"notes": ["The gap with spin–orbit coupling is HSE06's, less the 0.01 eV that the coupling takes from the gap in r²SCAN on this structure.", "The remaining notes are on the crystal's structure and ground state.", "The crystal lies 55 meV per atom above another structure of this formula, one built by analogy with a form of MnNb₄Se₈, in space group P6_3/mmc.", "The magnetic order is undecided, since the lowest states are too close to rank with confidence. The spins lie 7.4 Å or more apart and hardly couple, so they would be paramagnetic at all but the lowest temperatures."]}, "run_times": {"this_property": ["HSE06 single point with band energies, 2 runs (26 atoms, 18 k-points, bands at 5 k-points, spin-polarised): 1.7 to 2.0 min each on 32 vCPUs (Intel Xeon).", "PBEsol+U single point (26 atoms, 4 k-points, spin-polarised): 27 s on 4 vCPUs (Intel Xeon).", "PBEsol+U search for the lowest filling of the orbitals (26 atoms, 4 k-points, spin-polarised, light settings): 7.7 min on 4 vCPUs (Intel Xeon).", "PBEsol+U single point (26 atoms, 4 k-points, spin-polarised): 31 s on 4 vCPUs (Intel Xeon).", "Together these used 2.6 vCPU-hours."]}}